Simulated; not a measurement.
{"material": "amorphous SiO₂/largely crystalline HfO₂ with an oxide layer of 75% Po and 25% Ta", "family": "dipole layers between amorphous silica and largely crystalline hafnia", "design": {"dopant": "Po", "codopant": "Ta", "share": 25}, "added_cations_1e14_per_cm2": {"Po": 5.44, "Ta": 1.81}, "method": "Learned potentials made this structure. NEP89 quenched the two films, and PET-MAD relaxed them, and then, with every mass set to 25 u, melted the middle of the stack at 5000 K, held it at 3200 K for 4.5 ps, cooled it to 1400 K in 9 ps and then to 100 K, and relaxed it. r²SCAN at 500 eV (PAW, Γ point, dipole correction) then relaxed it for up to 12 steps, towards 0.12 eV/Å. Atoms tagged 0 stayed where the potentials put them, and those tagged 2 moved as one body. The undoped stacks' and crystalline oxides' values were calculated beforehand in the DFT code, with the same PAW files. A threshold shift is the vacuum step of a blank, which is the same stack with a layer of HfO₂, less this stack's.", "check_against_measurements": "This method missed its check: for six elements, differences between mean shifts were 0.32 V off, where 0.25 was allowed and predicting no change gives 0.44. That supports a large change's direction, and not its size. The other quantities are unchecked. No measured shift was compared for Po.", "limits": "There is no silicon channel, gate metal or fixed charge, and the layer was put at the interface by hand. The potentials have no explicit long-range electrostatics. PET-MAD's energies favour large dipoles more than r²SCAN's do, so it probably exaggerates differences between layers. The slab's free faces can set its gap. The melt's height is fixed by an assumed volume for each oxide, which the added thickness mostly repeats.", "note": "This is one small glass. Its step scatters from glass to glass by 0.6 to 1.2 V, depending on the layer, so only the mean of many is a prediction. A state's shares are as the DFT code divides it among the atoms, and another division would give other shares.", "zero_of_the_shifts": "The blank only adds HfO₂ to HfO₂, which should shift nothing, yet its vacuum step lies 0.26 ± 0.05 V from that of the stack with no layer, for an unknown cause. So the zero of these shifts is unsure by about that much, and those from the blank were mostly more negative than the measured ones.", "threshold_shift_of_all_cells_V": {"mean": -0.857, "standard_error": 0.063, "cells": 126, "mean_from_the_stack_with_no_layer": -0.587}, "r2SCAN": {"vacuum_step_hafnia_less_silica_eV": -1.348, "slab_gap_eV": 3.619, "highest_filled_state_shares": {"Si": 0.02, "O": 0.84, "Hf": 0.02, "Po": 0.12, "Ta": 0.0}, "lowest_empty_state_shares": {"Si": 0.02, "O": 0.47, "Hf": 0.03, "Po": 0.44, "Ta": 0.04}, "threshold_shift_V": -0.794, "largest_force_left_eV_per_angstrom": 0.862, "dopants": {"Po": {"effective_coordination_number": 4.04, "oxygen_bond_angstrom": 2.102, "share_of_its_oxygens_on_Si": 0.43, "share_of_its_oxygens_on_Hf": 0.33}, "Ta": {"effective_coordination_number": 5.99, "oxygen_bond_angstrom": 1.998, "share_of_its_oxygens_on_Si": 0.17, "share_of_its_oxygens_on_Hf": 0.58}}, "Si_O_Si_bridges": 42, "oxygens_on_one_Si": 12, "O_O_bonds": 0}, "structure_from_the_learned_potentials": {"cell_angstrom": [10.5, 10.5, 30.0], "elements": "Si Si O O O Si O Si Si O O Si O O Si O O O O O O Si O O Si Si Si Si O O O Si O O O O Si O Si O O O O O Si O O O Si O O Si O Si O O Si O O O Si O Si O O O O O Si O Si O Hf O Hf O O O O O O O O O Hf Hf Hf Hf O O O O O O O Hf Hf Hf O O O O O Hf Hf O O O O Hf O Hf O O O Hf O Hf Hf O Hf O O Hf O O O O Hf Hf Hf O Hf O O O O O Hf O Hf O O O O O Po O O O O O O O O O O O O O Po O Po O Ta Po Ta Po Po", "tags": "1101001110111000010010110100001001100010000000110111110001011111001110111111111111212121212221121122212222212222121221221212122121211121211112221111111111111111111111111", "positions_angstrom": [[10.198, 6.471, 11.718], [5.685, 7.489, 9.728], [6.332, 1.3, 5.418], [1.179, 7.052, 11.958], [5.314, 8.679, 8.625], [4.929, 1.329, 6.271], [3.624, 2.109, 11.745], [7.716, 3.466, 10.722], [10.024, 9.031, 15.798], [9.841, 3.925, 7.145], [6.8, 4.524, 11.582], [7.113, 0.873, 11.868], [1.248, 3.163, 11.65], [1.359, 10.039, 5.664], [8.41, 9.022, 7.612], [3.289, 8.158, 5.844], [5.456, 6.79, 6.641], [8.532, 3.79, 14.193], [3.045, 9.826, 7.857], [9.927, 9.384, 7.183], [4.394, 6.603, 10.214], [8.284, 3.799, 7.606], [0.654, 2.974, 19.025], [0.392, 7.675, 16.023], [10.483, 0.13, 6.309], [8.665, 5.398, 14.289], [7.74, 1.018, 6.192], [6.879, 6.454, 7.335], [4.402, 2.863, 6.351], [0.426, 1.409, 7.179], [10.314, 1.979, 13.761], [3.821, 6.833, 6.624], [3.861, 0.31, 5.581], [7.328, 0.231, 18.593], [5.014, 6.145, 12.836], [8.003, 7.577, 7.007], [0.567, 2.962, 7.571], [3.082, 6.84, 8.102], [2.548, 3.007, 12.601], [7.867, 2.301, 7.178], [8.279, 9.181, 9.204], [9.19, 0.723, 5.438], [6.716, 6.516, 8.954], [3.444, 5.372, 5.997], [4.472, 10.071, 8.63], [1.948, 3.514, 6.996], [7.763, 1.536, 13.179], [4.117, 0.012, 10.15], [2.856, 9.693, 6.227], [9.68, 5.908, 13.139], [9.044, 3.15, 11.639], [3.365, 5.75, 9.267], [6.541, 8.12, 10.936], [8.957, 2.623, 13.186], [8.104, 3.951, 9.198], [0.556, 2.949, 9.189], [3.469, 4.04, 6.947], [2.412, 6.252, 15.111], [7.447, 10.14, 6.974], [8.067, 10.09, 11.572], [6.112, 4.976, 13.045], [2.949, 4.533, 12.95], [0.872, 4.076, 10.365], [10.245, 5.232, 10.632], [3.98, 4.497, 8.452], [5.157, 0.792, 7.805], [2.156, 5.068, 10.05], [7.004, 1.978, 10.66], [4.11, 0.556, 11.684], [7.414, 4.981, 6.91], [8.067, 8.709, 10.74], [9.173, 7.628, 11.178], [7.723, 6.607, 20.436], [7.168, 5.904, 13.93], [7.68, 1.256, 20.47], [4.328, 2.626, 19.095], [9.416, 0.189, 20.497], [0.863, 0.022, 18.877], [7.749, 5.11, 18.952], [2.151, 5.89, 17.57], [9.392, 9.563, 17.187], [4.212, 7.78, 18.91], [2.486, 9.623, 24.574], [5.944, 7.888, 20.838], [2.484, 2.939, 23.048], [2.698, 3.839, 18.862], [5.984, 8.188, 23.054], [9.602, 9.206, 19.11], [4.234, 6.785, 22.568], [4.232, 10.329, 18.926], [9.486, 9.619, 24.579], [7.734, 9.307, 22.761], [2.484, 1.563, 24.521], [7.803, 8.093, 19.088], [6.019, 0.084, 20.721], [4.236, 0.274, 24.146], [2.47, 9.257, 19.179], [7.536, 1.552, 17.048], [2.485, 6.814, 24.524], [0.735, 9.306, 22.758], [0.738, 6.786, 22.567], [4.413, 5.097, 18.737], [0.734, 4.057, 22.756], [5.985, 2.94, 23.048], [7.736, 0.272, 24.147], [2.482, 4.372, 24.575], [7.733, 6.787, 22.568], [2.375, 5.386, 20.331], [4.234, 1.536, 22.564], [7.735, 5.523, 24.147], [0.737, 1.535, 22.563], [9.485, 2.939, 23.048], [9.508, 7.874, 20.945], [5.986, 4.368, 24.578], [6.097, 2.687, 20.89], [4.234, 5.523, 24.149], [7.736, 1.535, 22.564], [5.951, 9.16, 19.1], [0.736, 5.522, 24.146], [9.485, 6.81, 24.521], [0.787, 1.392, 20.405], [4.235, 4.057, 22.76], [2.503, 7.921, 20.896], [9.485, 8.189, 23.052], [2.481, 0.149, 20.747], [4.238, 9.309, 22.757], [9.485, 1.559, 24.517], [0.699, 4.201, 15.34], [2.486, 8.19, 23.051], [4.228, 1.196, 20.482], [0.736, 0.274, 24.144], [9.636, 5.338, 20.58], [4.227, 6.439, 20.413], [9.457, 2.723, 20.896], [5.984, 9.617, 24.582], [2.485, 2.258, 14.071], [9.486, 4.37, 24.576], [2.479, 2.672, 20.822], [6.007, 3.91, 19.207], [8.72, 8.571, 14.891], [0.791, 6.645, 20.497], [5.986, 1.557, 24.516], [7.736, 4.057, 22.758], [5.982, 6.808, 24.523], [5.626, 0.373, 12.236], [0.477, 10.16, 15.14], [2.987, 6.568, 13.086], [2.686, 8.86, 17.052], [7.892, 2.672, 18.93], [9.287, 2.345, 16.668], [2.702, 3.043, 17.019], [10.31, 5.154, 18.012], [9.148, 5.816, 15.748], [7.152, 0.311, 15.611], [6.056, 2.946, 17.019], [0.715, 7.96, 19.006], [6.014, 8.547, 17.01], [4.476, 0.948, 15.452], [5.612, 3.668, 13.838], [3.185, 10.128, 12.659], [3.686, 7.142, 16.694], [5.974, 5.378, 20.689], [0.586, 2.165, 15.649], [4.056, 8.433, 14.746], [0.535, 5.797, 16.336], [4.363, 2.991, 15.565], [9.422, 3.984, 19.241], [6.714, 8.933, 15.14], [2.922, 10.158, 14.749]]}, "structure_after_r2SCAN": {"cell_angstrom": [10.5, 10.5, 30.0], "elements": "Si Si O O O Si O Si Si O O Si O O Si O O O O O O Si O O Si Si Si Si O O O Si O O O O Si O Si O O O O O Si O O O Si O O Si O Si O O Si O O O Si O Si O O O O O Si O Si O Hf O Hf O O O O O O O O O Hf Hf Hf Hf O O O O O O O Hf Hf Hf O O O O O Hf Hf O O O O Hf O Hf O O O Hf O Hf Hf O Hf O O Hf O O O O Hf Hf Hf O Hf O O O O O Hf O Hf O O O O O Po O O O O O O O O O O O O O Po O Po O Ta Po Ta Po Po", "tags": "1101001110111000010010110100001001100010000000110111110001011111001110111111111111212121212221121122212222212222121221221212122121211121211112221111111111111111111111111", "positions_angstrom": [[10.256, 6.497, 11.684], [5.692, 7.497, 9.716], [6.332, 1.3, 5.418], [1.238, 7.068, 11.884], [5.314, 8.679, 8.625], [4.929, 1.329, 6.271], [3.764, 2.206, 11.511], [7.808, 3.502, 10.726], [10.386, 8.964, 15.302], [9.841, 3.925, 7.145], [6.997, 4.639, 11.588], [7.164, 0.926, 11.833], [1.349, 3.288, 11.645], [1.359, 10.039, 5.664], [8.41, 9.022, 7.612], [3.289, 8.158, 5.844], [5.456, 6.79, 6.641], [8.794, 3.698, 14.174], [3.045, 9.826, 7.857], [9.927, 9.384, 7.183], [4.398, 6.59, 10.225], [8.284, 3.799, 7.606], [1.196, 2.67, 18.633], [0.611, 7.648, 15.944], [10.483, 0.13, 6.309], [8.923, 5.302, 14.316], [7.74, 1.018, 6.192], [6.879, 6.454, 7.335], [4.402, 2.863, 6.351], [0.426, 1.409, 7.179], [10.479, 1.85, 13.65], [3.821, 6.833, 6.624], [3.861, 0.31, 5.581], [7.794, -0.074, 18.087], [5.266, 6.268, 13.056], [8.003, 7.577, 7.007], [0.567, 2.962, 7.571], [3.082, 6.84, 8.102], [2.798, 3.198, 12.378], [7.867, 2.301, 7.178], [8.279, 9.181, 9.204], [9.19, 0.723, 5.438], [6.716, 6.516, 8.954], [3.444, 5.372, 5.997], [4.472, 10.071, 8.63], [1.948, 3.514, 6.996], [7.875, 1.59, 13.102], [4.164, -0.018, 10.143], [2.856, 9.693, 6.227], [9.822, 5.873, 13.111], [9.18, 3.138, 11.558], [3.356, 5.749, 9.243], [6.542, 8.114, 10.938], [9.165, 2.568, 13.092], [8.104, 3.951, 9.198], [0.556, 2.949, 9.189], [3.469, 4.04, 6.947], [2.607, 6.368, 14.648], [7.447, 10.14, 6.974], [8.056, 10.082, 11.581], [6.315, 5.055, 13.047], [3.355, 4.705, 12.345], [0.855, 4.109, 10.335], [10.225, 5.269, 10.586], [3.98, 4.497, 8.452], [5.157, 0.792, 7.805], [2.083, 5.13, 9.937], [7.049, 2.042, 10.652], [4.168, 0.641, 11.614], [7.414, 4.981, 6.91], [8.073, 8.706, 10.733], [9.172, 7.644, 11.22], [8.25, 6.25, 19.852], [7.396, 5.803, 14.067], [8.153, 0.849, 19.98], [4.815, 2.255, 18.46], [9.919, -0.202, 19.911], [1.406, -0.266, 18.317], [8.282, 4.754, 18.379], [2.716, 5.844, 17.087], [9.849, 9.816, 16.605], [4.739, 7.442, 18.304], [2.997, 9.231, 24.013], [6.465, 7.52, 20.243], [2.995, 2.547, 22.487], [3.182, 3.486, 18.49], [6.494, 7.796, 22.493], [10.102, 8.916, 18.474], [4.745, 6.393, 22.007], [4.746, 9.987, 18.414], [9.997, 9.227, 24.017], [8.245, 8.915, 22.2], [2.994, 1.171, 23.96], [8.335, 7.768, 18.453], [6.516, -0.323, 20.214], [4.747, -0.118, 23.584], [2.974, 8.924, 18.716], [8.229, 1.311, 16.664], [2.996, 6.421, 23.962], [1.246, 8.914, 22.197], [1.248, 6.394, 22.006], [4.892, 4.736, 18.203], [1.245, 3.664, 22.194], [6.495, 2.548, 22.487], [8.246, -0.12, 23.586], [2.993, 3.98, 24.014], [8.244, 6.395, 22.006], [2.885, 5.036, 19.846], [4.744, 1.144, 22.003], [8.246, 5.131, 23.586], [1.248, 1.143, 22.001], [9.996, 2.547, 22.487], [9.992, 7.497, 20.35], [6.497, 3.976, 24.016], [6.514, 2.276, 20.345], [4.745, 5.131, 23.588], [8.247, 1.143, 22.002], [6.46, 8.822, 18.55], [1.246, 5.13, 23.585], [9.996, 6.418, 23.96], [1.292, 1.016, 19.88], [4.746, 3.665, 22.199], [3.028, 7.533, 20.321], [9.996, 7.797, 22.491], [2.991, -0.2, 20.241], [4.749, 8.917, 22.196], [9.996, 1.167, 23.956], [1.035, 4.243, 15.013], [2.997, 7.797, 22.49], [4.764, 0.857, 19.928], [1.246, -0.118, 23.583], [10.048, 4.92, 20.149], [4.731, 6.11, 19.843], [9.963, 2.322, 20.346], [6.495, 9.225, 24.021], [2.801, 2.568, 13.884], [9.996, 3.978, 24.014], [3.042, 2.295, 20.289], [6.52, 3.565, 18.69], [9.069, 8.454, 14.466], [1.201, 6.22, 19.867], [6.497, 1.165, 23.954], [8.246, 3.665, 22.197], [6.493, 6.416, 23.962], [5.673, 0.442, 12.208], [1.004, 9.741, 14.442], [3.213, 6.715, 12.702], [3.156, 8.688, 16.588], [8.327, 2.319, 18.566], [9.874, 2.581, 16.691], [2.891, 2.867, 16.595], [11.043, 5.082, 17.899], [9.509, 5.691, 15.745], [7.56, 0.168, 15.226], [6.74, 2.686, 16.607], [1.207, 7.705, 18.511], [6.41, 8.341, 16.407], [4.932, 0.94, 14.968], [5.778, 3.652, 13.659], [3.164, 10.305, 12.566], [4.166, 7.011, 16.119], [6.491, 5.03, 20.131], [1.106, 2.317, 15.365], [4.284, 8.47, 14.248], [0.966, 5.801, 16.106], [4.917, 2.864, 15.371], [9.916, 3.58, 18.73], [7.069, 8.872, 14.603], [3.154, 10.091, 14.624]]}, "run_times": ["melt and quench of 2 cells with the learned potential PET-MAD, 64 runs (169 atoms): 2,143 to 4,948 s each on 4 vCPUs (AMD EPYC, Intel Xeon).", "r²SCAN relaxation, 128 runs (169 atoms): 543 to 2,041 s each on 16 vCPUs (AMD EPYC, Intel Xeon).", "HSE06 single point, 4 runs (169 atoms): 779 to 1,603 s each on 16 vCPUs (AMD EPYC)."]}